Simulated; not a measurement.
{"formula": "SnSbF6", "space_group": "Fm-3m", "property": "orbital make-up of the electronic states", "method": {"name": "r²SCAN, with Löwdin's projections of the states", "program": "our DFT code", "known_error": "In our tests on 61 crystals, our DFT code and VASP agreed within 0.05 eV on a centre and 1 point on a share nine times in ten, but another choice of orbitals often changes a share by 10 to 60% of itself, and typically moves a centre by 0.1 eV, or by 0.3 for an early metal's d and 0.7 for a metal's p."}, "notes": ["Our DFT code projects the states on free atoms' orbitals, made orthogonal by Löwdin's method, and our own script averages over energy, so counts and shares are approximate.", "A shell's centre is the mean energy of the middle 80% of its filled states, over all its element's atoms, and its marks are the means around their 10% and 90% points. Its count includes its share of the bonds, so a formally empty shell has one too.", "What a shell has below the lowest energy that is counted, as in the 2s bands of N, O and F, is left out, so its count can be short.", "Energies are from the Fermi level, and states are counted down to −12 eV, or −17 for Sn 5s and Sb 5s. A shell may have gaps between its marks, so its centre is a mean and needn't be a level. Weight in a distant band can pull a mark far out, and the centre too.", "Densities of states are of both spins, and are converged to about 5%, except beside narrow peaks and in dips. Those at the Fermi level are averaged over about 0.1 eV, so beside a steep edge they take in its tail.", "The rest of the states lies in shells that aren't named, such as most elements' outer s, or in no orbital, as between the atoms.", "These states are calculated without spin–orbit coupling, which would split Sb 5p and Sn 5p."], "caution": "The crystal's structure or ground state is in some doubt; see the notes after the results.", "values": {"filled_shells": {"Sn 5s": {"electrons_per_atom": 1.2, "centre_eV": -4.9, "lower_mark_eV": -10.2, "upper_mark_eV": -0.1}, "Sn 5p": {"electrons_per_atom": 0.7, "centre_eV": -6.99, "lower_mark_eV": -8.3, "upper_mark_eV": -3.9}, "Sb 5s": {"electrons_per_atom": 1.8, "centre_eV": -7.45, "lower_mark_eV": -11.4, "upper_mark_eV": -2.4}, "Sb 5p": {"electrons_per_atom": 1.0, "centre_eV": -6.91, "lower_mark_eV": -8.8, "upper_mark_eV": -1.0}, "F 2p": {"electrons_per_atom": 5.6, "centre_eV": -5.92, "lower_mark_eV": -8.3, "upper_mark_eV": -5.0}}, "states_at_the_fermi_level_per_eV_per_atom": 0.23, "mean_states_per_eV_per_atom_in_ranges_from_the_fermi_level": {"−1.5 to 0 eV": 0.083, "−0.3 to 0 eV": 0.28, "0 to 0.3 eV": 0.19, "0 to 1.5 eV": 0.083}, "shares_at_the_fermi_level_percent": {"Sn 5s": 49, "F 2p": 27, "Sb 5p": 13, "Sb 5s": 3, "Sn 5p": 1, "the rest": 7}, "states_at_the_fermi_level_per_eV_per_atom_of_its_element": {"Sn 5s": 0.91, "Sn 5p": 0.017, "Sb 5s": 0.061, "Sb 5p": 0.24, "F 2p": 0.082}}, "structure": {"cell": {"a": 8.662}, "sites": [["Sn", "4a", 0, 0, 0], ["Sb", "4b", 0.5, 0.5, 0.5], ["F", "24e", 0.2479, 0, 0]], "relaxed_in": "r²SCAN", "starting_structure": "a calculated one from the Open Quantum Materials Database"}, "ground_state": {"method": "r²SCAN", "program": "our DFT code", "energy_above_hull_meV_per_atom": 205, "magnetic_order": "none"}, "notes_on_the_results": {"notes": ["Within 1.5 eV of the Fermi level the density of states, per eV and atom and averaged over about 0.1 eV, is highest (0.28) at −0.15 eV. It stays above half of that from −0.42 to +0.42 eV. Unaveraged, it is under 0.002, as in a gap or a very light band, from about −2.18 to −0.73 eV.", "The remaining notes are on the crystal's structure and ground state.", "In our runs, under 1% of the halogen-rich crystals that began from a measured structure were metals without moments. So the real crystal may distort, split its valences or take moments, and have a gap, though HSE06 seldom opened one in such a metal's own structure."]}, "run_times": {"this_property": ["Our DFT code, r²SCAN single point with density of states (8 atoms, 7×7×7 k-mesh, 13×13×13 k-mesh for the density of states): 16 s on 4 vCPUs (AMD EPYC)."]}}